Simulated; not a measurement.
{"formula": "SnSO4", "space_group": "P-1", "property": "relaxed structure and formation energy", "method": {"name": "r²SCAN+rVV10", "program": "dft", "known_error": "On layered crystals in our tests, it missed measured formation enthalpies by 0.08 eV per atom and volumes by 1.9% on average. Its competing phases and elements may have used one too. Put on one zero, their energies agreed within 0.13 meV per atom in nine of ten, but about one magnetic run in fifty ended in another state."}, "notes": ["DFT took every step of the relaxation. No distortion of lower symmetry was looked for, except any that an order of spins or orbitals brings, so the crystal may be unstable against one.", "The values with spin–orbit coupling rest on a further run, with no atom moved. All the others leave it out.", "The hull is built from a list of measured and predicted phases of these elements, in the same method. Most of those were relaxed by a learned potential and then loosely by DFT, which in a few left the potential's cell as it was.", "A label such as O1 counts that element's sites, in the structure's order.", "The formation energy is relative to grey Sn, orthorhombic S₈ and O₂ molecules.", "The gap in r²SCAN+rVV10 is typically 20 to 30% too narrow, by our tests."], "caution": "Some of these results are doubtful; see the notes after them.", "values": {"formation_energy_eV_per_atom": -1.498, "energy_above_hull_meV_per_atom": 72, "cohesive_energy_eV_per_atom": 4.49, "band_gap_eV": 3.76, "gap_is_direct": false, "least_direct_gap_eV": 3.8, "density_g_per_cm3": 4.24, "volume_Å3_per_atom": 14.02, "magnetic_order": "none", "formation_energy_with_spin_orbit_eV_per_atom": -1.493, "band_gap_with_spin_orbit_eV": 3.73, "least_direct_gap_with_spin_orbit_eV": 3.77, "dimensions_of_bonding": 2, "is_polar": false, "nearest_neighbours_Å": {"S–O": 1.47, "Sn–O": 2.17}, "neighbours": {"Sn": "5 O (4 at 2.17 to 2.57 and 1 at 2.90 Å) [1 more O at 3.02 Å]", "S": "4 O (2 at 1.47 and 2 at 1.49 Å)", "O1": "1 S at 1.47 Å and 2 Sn at 2.57 and 2.90 Å", "O2": "1 S at 1.47 Å and 1 Sn at 2.17 Å (S–O–Sn 150°)", "O3": "1 S at 1.49 Å and 1 Sn at 2.21 Å (S–O–Sn 137°)", "O4": "1 S at 1.49 Å and 1 Sn at 2.33 Å (S–O–Sn 133°)"}, "shortest_distances_of_other_pairs_Å": {"Sn–Sn": 3.68}, "lowest_mixture_of_other_formulas": [{"formula": "Sn(SO4)2", "space_group": "Pbca", "share_of_atoms": 0.611, "formation_energy_eV_per_atom": -1.504, "structure_is_from": "the Materials Project"}, {"formula": "SnO2", "space_group": "P4_2/mnm", "share_of_atoms": 0.333, "formation_energy_eV_per_atom": -1.953, "structure_is_from": "the Materials Project"}, {"formula": "S", "share_of_atoms": 0.056}], "energy_above_that_mixture_meV_per_atom": 72}, "measured": ["Measured on SnSO4 (Pnma): density 4.15 g/cm³.", "Measured on SnSO4 (Pnma): density 4.185 g/cm³ (calculated from X-ray cell).", "Measured on SnSO4 (Pnma): formation enthalpy -887 kJ/mol, or -1.53 eV/atom.", "Measured on SnSO4 (Pnma): formation enthalpy -887 kJ/mol.", "Measured on SnSO4 (Pnma): formation enthalpy -887 kJ/mol (298.15 K).", "Measured on SnSO4 (Pnma): volume 13.87 Å³/atom (diffraction)."], "structure": {"cell": {"a": 4.79, "b": 4.966, "c": 7.246, "alpha": 96.71, "beta": 100.67, "gamma": 88.03}, "sites": [["Sn", "2i", 0.2298, 0.6949, 0.6991], ["S", "2i", 0.257, 0.8122, 0.191], ["O", "2i", 0.0346, 0.1766, 0.7708], ["O", "2i", 0.2642, 0.6764, 0.9999], ["O", "2i", 0.359, 0.0962, 0.2096], ["O", "2i", 0.4431, 0.6576, 0.3305]], "relaxed_in": "r²SCAN+rVV10", "before_relaxation": {"source": "a calculated one from the Materials Project", "space_group": "P-1", "cell": {"a": 5.159, "b": 7.408, "c": 10.665, "alpha": 99.18, "beta": 91, "gamma": 95.69}, "sites": [["Sn", "2i", 0.1958, 0.2008, 0.363], ["Sn", "2i", 0.2102, 0.2252, 0.8571], ["S", "2i", 0.2507, 0.6857, 0.408], ["S", "2i", 0.2875, 0.7282, 0.9177], ["O", "2i", 0.0344, 0.7965, 0.461], ["O", "2i", 0.1353, 0.4906, 0.3706], ["O", "2i", 0.1445, 0.8167, 0.0282], ["O", "2i", 0.1864, 0.5307, 0.8846], ["O", "2i", 0.2593, 0.8242, 0.808], ["O", "2i", 0.3479, 0.7613, 0.2971], ["O", "2i", 0.427, 0.2566, 0.0438], ["O", "2i", 0.4556, 0.6959, 0.5094]]}}, "notes_on_the_results": {"notes": ["The crystal's relaxation began in space group P-1 with 24 atoms in the primitive cell, and ended within 0.03 Å of a smaller cell in that group.", "Through its 5 O, Sn shares corners with 2 Sn (Sn–O–Sn 130°) and 5 S. Through its 4 O, S shares corners with 5 Sn.", "The strongest bonds, judged by their lengths, form layers, and the shortest contact between those is Sn–O at 3.02 Å.", "Started from a learned potential's guess instead, DFT relaxes the crystal into another form, which isn't clearly lower.", "Another structure of this formula, a measured one (COD 2106908) in space group Pnma, lies 18 meV per atom below the crystal. That structure has a formation energy of −1.516 eV per atom and 13.8 Å³ per atom, and is listed with 24 atoms in its primitive cell. On its own mesh of k-points, that structure's gap is 4.5 eV in r²SCAN+rVV10.", "No moments survive from a start with parallel spins.", "The band gap is indirect, from the zone-boundary point k = (0, 0.5, −0.5) to a point near k = (0.02, −0.37, 0.43). At their nearest, the two edges' k-points lie 0.17 Å⁻¹ apart. The least direct gap lies at a point near k = (0, 0.4, −0.47). Here k is in the reciprocal axes of the conventional cell."]}, "run_times": {"relaxation_and_ground_state": ["The learned potential PET-MAD, first guess at the structure, which DFT may not use (24 atoms): 21 s on 4 vCPUs (AMD EPYC).", "r²SCAN+rVV10 single point, 3 runs (spin-polarised): from 6 s (12 atoms, 60 k-points) to 9 s (24 atoms, 30 k-points) on 16 vCPUs (AMD EPYC), summing to 23 s.", "r²SCAN+rVV10 single point (12 atoms, 40 k-points): 6 s on 4 vCPUs (AMD EPYC).", "r²SCAN+rVV10 relaxation, 9 runs: from 5 s (12 atoms, 60 k-points, 2 steps) to 19 s (24 atoms, 30 k-points, 12 steps) on 16 vCPUs (AMD EPYC), summing to 2.0 min.", "r²SCAN+rVV10 single point with band energies, 2 runs (12 atoms, 60 k-points): 5 s (bands at 38 k-points) and 11 s (bands at 226 k-points) on 16 vCPUs (AMD EPYC).", "r²SCAN+rVV10 single point with band energies (12 atoms, 60 k-points, bands at 15 k-points): 11 s on 4 vCPUs (AMD EPYC).", "r²SCAN+rVV10+SOC single point with band energies (12 atoms, 40 k-points, bands at 15 k-points): 7 s on 16 vCPUs (AMD EPYC).", "Together these used 46 vCPU-minutes."]}}